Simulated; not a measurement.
{"material": "amorphous SiO₂/largely crystalline HfO₂ with an oxide layer of 75% Ti and 25% Ce", "family": "dipole layers between amorphous silica and largely crystalline hafnia", "design": {"dopant": "Ti", "codopant": "Ce", "share": 25}, "added_cations_1e14_per_cm2": {"Ce": 1.81, "Ti": 5.44}, "method": "Learned potentials made this structure. NEP89 quenched the two films, and PET-MAD relaxed them, and then, with every mass set to 25 u, melted the middle of the stack at 5000 K, held it at 3200 K for 4.5 ps, cooled it to 1400 K in 9 ps and then to 100 K, and relaxed it. r²SCAN at 500 eV (PAW, Γ point, dipole correction) then relaxed it for up to 12 steps, towards 0.12 eV/Å. Atoms tagged 0 stayed where the potentials put them, and those tagged 2 moved as one body. The undoped stacks' and crystalline oxides' values were calculated beforehand in the DFT code, with the same PAW files. A threshold shift is the vacuum step of a blank, which is the same stack with a layer of HfO₂, less this stack's.", "check_against_measurements": "This method missed its check: for six elements, differences between mean shifts were 0.32 V off, where 0.25 was allowed and predicting no change gives 0.44. That supports a large change's direction, and not its size. The other quantities are unchecked. No measured shift was compared for Ce. Measured with Ti alone, in other stacks: about +0.25 V for 1 nm of its oxide (Maeng et al., Applied Physics Letters 96, 082905, 2010).", "limits": "There is no silicon channel, gate metal or fixed charge, and the layer was put at the interface by hand. The potentials have no explicit long-range electrostatics. PET-MAD's energies favour large dipoles more than r²SCAN's do, so it probably exaggerates differences between layers. The slab's free faces can set its gap. The melt's height is fixed by an assumed volume for each oxide, which the added thickness mostly repeats.", "note": "This is one small glass. Its step scatters from glass to glass by 0.6 to 1.2 V, depending on the layer, so only the mean of many is a prediction. A state's shares are as the DFT code divides it among the atoms, and another division would give other shares.", "zero_of_the_shifts": "The blank only adds HfO₂ to HfO₂, which should shift nothing, yet its vacuum step lies 0.26 ± 0.05 V from that of the stack with no layer, for an unknown cause. So the zero of these shifts is unsure by about that much, and those from the blank were mostly more negative than the measured ones.", "threshold_shift_of_all_cells_V": {"mean": -0.278, "standard_error": 0.061, "cells": 122, "mean_from_the_stack_with_no_layer": -0.015}, "r2SCAN": {"vacuum_step_hafnia_less_silica_eV": 0.056, "slab_gap_eV": 0.301, "highest_filled_state_shares": {"O": 0.95, "Si": 0.0, "Hf": 0.05, "Ce": 0.0, "Ti": 0.0}, "lowest_empty_state_shares": {"O": 0.03, "Si": 0.0, "Hf": 0.0, "Ce": 0.96, "Ti": 0.0}, "threshold_shift_V": -1.917, "largest_force_left_eV_per_angstrom": 0.603, "dopants": {"Ce": {"effective_coordination_number": 4.55, "oxygen_bond_angstrom": 2.212, "share_of_its_oxygens_on_Si": 0.33, "share_of_its_oxygens_on_Hf": 0.33}, "Ti": {"effective_coordination_number": 4.42, "oxygen_bond_angstrom": 1.864, "share_of_its_oxygens_on_Si": 0.24, "share_of_its_oxygens_on_Hf": 0.64}}, "Si_O_Si_bridges": 41, "oxygens_on_one_Si": 14, "O_O_bonds": 0}, "structure_from_the_learned_potentials": {"cell_angstrom": [10.5, 10.5, 29.0], "elements": "O O O O Si O Si O O O O O Si O O Si Si Si O Si Si O O O Si O Si O O Si O O O Si O O O O O Si Si O O Si O O O O O Si Si O O O O O O Si Si O Si O O O Si Si O O Si O O Si O Hf Hf O O O O O O O O O O O O Hf O O Hf Hf O O O Hf Hf O O Hf O Hf Hf O Hf Hf Hf Hf O O Hf O Hf O O O O O O O O O O Hf O O O O Hf Hf Hf Hf O O O O Hf O Hf O O Hf O O O Ce O O O O O Ti Ti O O Ti Ti O Ti O Ti O O O O Ce O O", "tags": "010011110010000101000110111100010010000011101100100010111111000110101101212112222211122112221222111211121121112222121111211121222112122222212111111111111111111111111111", "positions_angstrom": [[7.958, 3.794, 7.645], [5.97, 8.611, 10.168], [5.118, 6.359, 5.345], [9.864, 5.05, 6.094], [2.844, 9.812, 9.51], [0.9, 2.882, 9.858], [3.944, 4.283, 10.669], [9.827, 2.866, 17.597], [9.252, 0.925, 7.796], [0.346, 1.408, 5.663], [4.796, 10.339, 11.822], [6.62, 9.999, 7.659], [1.799, 3.466, 8.607], [5.679, 4.941, 7.433], [5.818, 0.955, 5.486], [1.557, 9.534, 14.824], [1.825, 1.175, 6.341], [5.358, 8.837, 11.694], [1.164, 7.209, 6.552], [4.845, 2.131, 6.036], [5.746, 4.946, 5.801], [6.656, 3.875, 9.692], [0.118, 1.398, 11.759], [1.703, 10.051, 6.346], [0.97, 1.319, 10.343], [4.06, 7.816, 12.155], [10.256, 6.764, 12.202], [0.089, 2.976, 15.151], [5.318, 7.782, 7.674], [0.31, 5.913, 7.126], [3.46, 8.271, 6.0], [4.6, 2.828, 10.971], [8.858, 8.914, 8.825], [5.643, 9.071, 8.608], [2.38, 8.952, 10.775], [2.117, 8.838, 8.425], [7.311, 4.863, 5.336], [4.976, 3.59, 5.284], [1.847, 2.175, 7.629], [2.095, 8.552, 6.826], [8.998, 7.309, 9.358], [9.374, 8.561, 17.909], [8.451, 0.587, 10.405], [9.296, 1.217, 6.166], [9.014, 7.238, 13.181], [3.177, 4.048, 9.251], [4.357, 10.012, 8.926], [9.771, 6.56, 8.151], [7.621, 6.441, 9.705], [6.4, 3.652, 8.117], [5.002, 7.804, 6.074], [8.697, 2.614, 5.59], [9.917, 7.264, 10.69], [8.28, 0.032, 5.617], [0.281, 0.098, 9.541], [8.96, 10.015, 12.818], [5.08, 5.509, 10.669], [9.227, 10.467, 9.099], [9.04, 0.841, 11.93], [10.187, 5.141, 12.506], [6.719, 10.214, 6.021], [3.318, 1.574, 5.763], [5.481, 2.404, 7.546], [2.711, 2.001, 12.871], [7.138, 2.026, 13.951], [8.514, 4.124, 6.148], [2.516, 0.838, 10.098], [6.064, 8.851, 5.397], [6.736, 5.291, 10.518], [6.431, 8.456, 12.829], [1.253, 4.799, 7.858], [2.466, 8.331, 12.222], [6.425, 2.442, 21.892], [7.428, 7.956, 17.351], [7.89, 2.439, 23.285], [6.061, 2.643, 17.241], [5.37, 4.334, 19.984], [1.172, 5.942, 21.895], [1.172, 9.446, 21.892], [1.175, 2.445, 21.902], [9.148, 9.455, 21.694], [3.936, 7.696, 23.651], [0.884, 0.492, 17.468], [7.191, 0.588, 14.74], [4.035, 7.325, 14.972], [6.742, 4.188, 23.714], [3.899, 9.456, 21.695], [9.4, 2.342, 19.566], [1.579, 4.624, 17.122], [3.934, 4.194, 23.661], [5.312, 7.69, 22.185], [7.894, 5.939, 23.283], [10.378, 0.67, 19.92], [1.497, 7.695, 23.704], [9.15, 2.443, 21.702], [5.306, 0.692, 22.184], [2.902, 0.877, 17.388], [5.231, 7.665, 20.069], [5.246, 0.696, 20.05], [0.056, 0.695, 22.187], [2.655, 9.866, 18.974], [6.936, 0.712, 17.323], [7.8, 9.065, 14.136], [6.747, 7.69, 23.71], [6.219, 4.555, 16.329], [4.626, 9.431, 19.342], [7.895, 9.444, 23.281], [0.718, 5.919, 19.31], [8.212, 2.014, 12.693], [1.204, 7.774, 17.727], [2.644, 5.942, 23.281], [6.422, 9.441, 21.895], [2.643, 2.443, 23.289], [9.182, 4.194, 23.658], [6.766, 6.082, 17.613], [1.49, 0.692, 23.713], [6.68, 5.904, 14.75], [8.786, 0.575, 16.67], [6.773, 9.506, 18.44], [0.269, 7.706, 20.093], [9.181, 0.692, 23.659], [3.479, 2.34, 18.57], [10.439, 4.13, 19.994], [4.523, 5.995, 19.143], [6.739, 0.692, 23.71], [7.544, 1.771, 19.015], [3.932, 0.695, 23.657], [1.494, 4.196, 23.716], [0.059, 7.695, 22.182], [5.282, 2.524, 19.23], [0.598, 9.356, 18.971], [0.058, 4.192, 22.19], [2.269, 9.432, 13.363], [9.149, 5.945, 21.698], [9.186, 7.696, 23.651], [3.902, 5.94, 21.698], [2.643, 9.447, 23.279], [3.899, 2.447, 21.703], [5.306, 4.188, 22.189], [9.893, 5.843, 17.738], [6.423, 5.938, 21.899], [8.325, 5.316, 13.781], [2.766, 2.32, 15.96], [4.453, 7.854, 17.748], [2.642, 5.875, 19.299], [4.508, 5.798, 13.599], [6.268, 8.853, 15.821], [2.849, 9.778, 15.839], [4.783, 0.057, 17.376], [8.592, 8.017, 15.68], [4.437, 4.855, 17.372], [3.101, 4.057, 16.173], [10.311, 7.441, 16.604], [7.248, 5.131, 12.038], [0.748, 8.191, 15.171], [10.393, 4.329, 16.564], [4.343, 1.592, 12.241], [3.026, 4.71, 11.945], [10.325, 1.344, 16.216], [5.616, 2.126, 13.406], [4.421, 8.639, 16.152], [2.403, 4.824, 14.571], [1.322, 7.206, 12.44], [9.677, 5.514, 15.311], [0.561, 0.309, 14.857], [1.323, 3.56, 13.247], [4.741, 4.207, 15.016], [7.523, 3.408, 14.786]]}, "structure_after_r2SCAN": {"cell_angstrom": [10.5, 10.5, 29.0], "elements": "O O O O Si O Si O O O O O Si O O Si Si Si O Si Si O O O Si O Si O O Si O O O Si O O O O O Si Si O O Si O O O O O Si Si O O O O O O Si Si O Si O O O Si Si O O Si O O Si O Hf Hf O O O O O O O O O O O O Hf O O Hf Hf O O O Hf Hf O O Hf O Hf Hf O Hf Hf Hf Hf O O Hf O Hf O O O O O O O O O O Hf O O O O Hf Hf Hf Hf O O O O Hf O Hf O O Hf O O O Ce O O O O O Ti Ti O O Ti Ti O Ti O Ti O O O O Ce O O", "tags": "010011110010000101000110111100010010000011101100100010111111000110101101212112222211122112221222111211121121112222121111211121222112122222212111111111111111111111111111", "positions_angstrom": [[7.958, 3.794, 7.645], [6.036, 8.599, 10.13], [5.118, 6.359, 5.345], [9.864, 5.05, 6.094], [2.859, 9.799, 9.505], [0.93, 2.88, 9.859], [4.018, 4.317, 10.569], [10.482, 3.192, 17.455], [9.252, 0.925, 7.796], [0.346, 1.408, 5.663], [4.954, 10.341, 11.766], [6.62, 9.999, 7.659], [1.799, 3.466, 8.607], [5.679, 4.941, 7.433], [5.818, 0.955, 5.486], [1.97, 9.796, 14.698], [1.825, 1.175, 6.341], [5.483, 8.832, 11.673], [1.164, 7.209, 6.552], [4.845, 2.131, 6.036], [5.746, 4.946, 5.801], [6.716, 3.875, 9.68], [0.239, 1.376, 11.742], [1.703, 10.051, 6.346], [1.027, 1.309, 10.32], [4.182, 7.798, 12.113], [10.366, 6.797, 12.188], [0.591, 3.282, 15.027], [5.318, 7.782, 7.674], [0.31, 5.913, 7.126], [3.46, 8.271, 6.0], [4.705, 2.89, 10.916], [8.858, 8.914, 8.825], [5.643, 9.071, 8.608], [2.447, 8.884, 10.73], [2.117, 8.838, 8.425], [7.311, 4.863, 5.336], [4.976, 3.59, 5.284], [1.847, 2.175, 7.629], [2.095, 8.552, 6.826], [9.042, 7.325, 9.37], [9.954, 8.998, 17.926], [8.524, 0.614, 10.389], [9.296, 1.217, 6.166], [9.131, 7.218, 13.179], [3.213, 4.022, 9.184], [4.357, 10.012, 8.926], [9.771, 6.56, 8.151], [7.678, 6.452, 9.713], [6.4, 3.652, 8.117], [5.002, 7.804, 6.074], [8.697, 2.614, 5.59], [10.007, 7.28, 10.671], [8.28, 0.032, 5.617], [0.335, 0.099, 9.493], [9.156, 9.958, 12.705], [5.117, 5.555, 10.497], [9.266, 10.462, 9.092], [9.175, 0.829, 11.895], [10.323, 5.16, 12.474], [6.719, 10.214, 6.021], [3.318, 1.574, 5.763], [5.481, 2.404, 7.546], [2.909, 2.044, 12.812], [7.301, 1.948, 13.888], [8.514, 4.124, 6.148], [2.563, 0.825, 10.091], [6.064, 8.851, 5.397], [6.754, 5.311, 10.466], [6.552, 8.38, 12.778], [1.253, 4.799, 7.858], [2.6, 8.336, 12.194], [7.58, 2.792, 21.686], [7.919, 8.12, 17.292], [9.045, 2.789, 23.078], [6.646, 2.868, 17.522], [6.216, 4.606, 19.851], [2.327, 6.292, 21.689], [2.327, 9.796, 21.686], [2.33, 2.795, 21.695], [10.303, 9.805, 21.488], [5.091, 8.046, 23.445], [1.335, 0.667, 17.318], [7.419, 0.464, 14.518], [4.378, 7.469, 14.974], [7.897, 4.537, 23.508], [5.054, 9.806, 21.489], [10.524, 2.681, 19.458], [2.043, 5.123, 17.012], [5.089, 4.544, 23.455], [6.467, 8.04, 21.979], [9.05, 6.289, 23.077], [11.546, 1.073, 19.85], [2.652, 8.044, 23.498], [10.305, 2.793, 21.496], [6.461, 1.042, 21.978], [3.381, 1.027, 17.281], [6.184, 8.016, 19.877], [6.142, 1.079, 19.701], [1.211, 1.045, 21.98], [3.287, 10.109, 18.893], [7.666, 1.123, 17.71], [8.03, 9.0, 14.054], [7.902, 8.04, 23.504], [6.625, 4.624, 16.357], [5.307, 9.722, 19.209], [9.05, 9.794, 23.074], [1.598, 6.247, 18.935], [8.368, 2.031, 12.628], [1.86, 8.136, 17.589], [3.799, 6.292, 23.074], [7.577, 9.791, 21.689], [3.798, 2.793, 23.083], [10.337, 4.544, 23.452], [7.119, 6.268, 17.562], [2.645, 1.042, 23.507], [6.922, 5.987, 14.662], [9.171, 1.095, 16.398], [7.325, 9.715, 18.287], [1.207, 7.957, 19.929], [10.336, 1.041, 23.453], [3.661, 2.481, 18.603], [11.494, 4.487, 19.771], [5.388, 6.309, 19.117], [7.894, 1.042, 23.504], [8.782, 1.863, 19.099], [5.087, 1.045, 23.451], [2.649, 4.546, 23.51], [1.214, 8.045, 21.976], [5.376, 2.894, 19.317], [1.242, 9.684, 18.981], [1.213, 4.541, 21.984], [2.562, 9.56, 13.212], [10.304, 6.295, 21.492], [10.341, 8.046, 23.445], [5.057, 6.29, 21.492], [3.798, 9.797, 23.073], [5.054, 2.797, 21.497], [6.462, 4.538, 21.983], [10.412, 6.291, 17.52], [7.578, 6.288, 21.693], [8.453, 5.18, 13.669], [3.116, 2.581, 15.978], [4.936, 8.089, 17.74], [3.487, 6.188, 19.193], [4.867, 5.982, 13.638], [6.656, 8.723, 15.756], [3.292, 10.02, 15.666], [5.245, 0.211, 17.23], [9.059, 8.256, 15.681], [4.905, 4.819, 17.452], [3.508, 4.298, 16.165], [10.839, 7.959, 16.655], [7.182, 5.151, 12.012], [1.139, 8.475, 15.068], [10.773, 4.675, 16.46], [4.519, 1.607, 12.17], [3.077, 4.775, 11.801], [10.82, 1.622, 16.066], [5.769, 2.106, 13.356], [4.853, 8.848, 16.146], [2.853, 5.016, 14.459], [1.419, 7.261, 12.469], [9.507, 5.307, 15.333], [1.008, 0.6, 14.695], [1.668, 3.719, 13.184], [5.117, 4.336, 15.059], [7.657, 3.345, 14.71]]}, "run_times": ["melt and quench of 2 cells with the learned potential PET-MAD, 64 runs (168 atoms): 2,931 to 5,860 s each on 4 vCPUs (AMD EPYC).", "r²SCAN relaxation, 128 runs (168 atoms): 215 to 11,271 s each on 16 vCPUs (AMD EPYC, Intel Xeon).", "HSE06 single point, 4 runs (168 atoms): 455 to 694 s each on 16 vCPUs (AMD EPYC)."]}